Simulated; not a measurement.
{"formula": "SbNSe", "space_group": "P2_1/c", "property": "Bader charges", "method": {"name": "r²SCAN+rVV10, with Bader's analysis of the density", "program": "our DFT code", "known_error": "In our tests on over 100 crystals, our DFT code's and VASP's mean charges of an element differed by 0.01 e in the median, and by about 0.3 e at most, in perchlorates, where our DFT code's match a calculation with all the electrons."}, "notes": ["A Bader charge is not an oxidation state: in a salt it's usually smaller, and in an alloy it also counts how the atoms share the space.", "Our own script averages the atoms' charges, and gives any maximum of the density on a bond between two like atoms of a non-metal or metalloid to those atoms.", "The values leave out spin–orbit coupling.", "The remaining notes are on the crystal's structure and ground state.", "The gap in r²SCAN+rVV10 is typically 20 to 30% too narrow, by our tests.", "With spin–orbit coupling a gap in r²SCAN+rVV10 is usually too narrow, so it needn't be nearer the real one than the gap without."], "values": {"mean_charges_e": {"Sb": 0.65, "N": -0.01, "Se": -0.64}, "mean_basin_volumes_Å3": {"Sb": 31.6, "N": 18.5, "Se": 36.7}}, "structure": {"cell": {"a": 8.818, "b": 5.057, "c": 8.945, "beta": 93.72}, "sites": [["Sb", "4e", 0.0904, 0.1725, 0.1017], ["N", "4e", 0.4762, -0.0183, 0.054], ["Se", "4e", 0.1656, 0.6867, 0.8058]], "relaxed_in": "r²SCAN+rVV10", "starting_structure": "a calculated one from the Alexandria database"}, "ground_state": {"method": "r²SCAN+rVV10", "program": "our DFT code", "energy_above_hull_meV_per_atom": 95, "magnetic_order": "none"}, "notes_on_the_results": {"notes": ["The basins leave out 13% of the cell, where the density is under 0.001 electrons per bohr³."]}, "run_times": {"this_property": ["Our DFT code, r²SCAN+rVV10 single point with Bader charges (12 atoms, 90 k-points): 16 s on 16 vCPUs (AMD EPYC)."]}}